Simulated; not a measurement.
{"formula": "CsRu2As2", "space_group": "I4/mmm", "property": "optical response and colour of a metal", "method": {"name": "r²SCAN", "program": "dft", "known_error": "In our tests on 21 metals, its reflectance near 633 nm missed the measured one by 4 percentage points in the median, but by 19 to 28 in copper, TiN and AuAl₂, and in an earlier test by 38 in VN."}, "notes": ["The spectrum is that of independent particles, without local fields or spin–orbit coupling. The free electrons' damping isn't calculated, but taken as 0.1 eV. The transitions between bands are smeared by 0.1 eV, and their lifetimes, which would smooth peaks and dips, are left out.", "A reflectance is a flat surface's at normal incidence, and the colour is that of its mirror reflection in daylight. They and ε are means over polarisations. The film is free-standing and has that mean ε, and the sunlight is AM1.5G. The sphere is far smaller than the wavelength, and a value for a range is a mean over photon energy.", "The lowest plasmon is taken as the first energy at which ε₁ rises through zero with an ε₂ under 2, or under 5 if that zero is sharp. The strongest peak of energy loss can lie far higher. Over 8 eV ε₁ often grazes zero, so the plasmon can be many eV wide, and another zero could have counted. Its energy hasn't been tested against measurement."], "values": {"unscreened_plasma_energy_of_free_electrons_eV": 3.03, "least_unscreened_plasma_energy_over_polarisations_eV": 1.39, "polarisation_of_plasmon_and_onset": "across c", "lowest_plasmon_eV": 13.82, "interband_onset_eV": null, "reflectance_percent": {"450 nm": 40, "550 nm": 41, "633 nm": 38, "650 nm": 37}, "permittivity_at_633_nm": {"ε1": 11, "ε2": 9.9}, "interband_ε2": {"0.5 eV": 12, "0.75 eV": 8.1, "1 eV": 9.1, "1.25 eV": 5.4, "1.5 eV": 5.0, "2 eV": 10, "3 eV": 9.6, "5 eV": 4.1}, "colour_CIELAB": {"L*": 70, "a*": -4, "b*": 1, "C*": 4}, "sunlight_absorbed_by_an_opaque_piece_percent": 61, "daylight_through_a_10_nm_film_percent": 31, "width_of_hyperbolic_range_eV": 0.0, "absorption_of_a_small_sphere_in_water_um2_per_um3": {"400 to 700 nm": 14, "700 to 1350 nm": 6.3}, "mean_interband_ε2_from_800_to_2500_nm": 7.4}, "structure": {"cell": {"a": 4.062, "c": 14.751}, "sites": [["Cs", "2a", 0, 0, 0], ["Ru", "4d", 0, 0.5, 0.25], ["As", "4e", 0, 0, 0.339]], "relaxed_in": "r²SCAN", "starting_structure": "a calculated one from the Materials Project"}, "ground_state": {"method": "r²SCAN", "program": "dft", "energy_above_hull_meV_per_atom": 0, "magnetic_order": "none"}, "notes_on_the_results": {"notes": ["The free electrons' plasma energy is 3.03 eV (3.6 across c and 1.4 along c). The plasmon is given for light polarised across c, where the crystal conducts best. That polarisation's ε₁ first rises through zero at 1.21 eV, but with an ε₂ of 9.1 that is too damped to count as a plasmon. The lowest zero that is sharp, or has little loss, is the plasmon at 13.82 eV. By axis, the lowest plasmons are: none under 8 eV (a zero at 1.21 eV is too damped) across c and 0.62 eV along c.", "Up to 8 eV, the mean ε₂ of the transitions between bands has local peaks of 16 at 2.4 eV, 9.5 at 3.7 eV and 6.8 at 5.9 eV. For light polarised across c, the ε₂ of the transitions between bands is already over 1 at 0.3 eV, the lowest energy that is looked at, so no onset is given. A clear window, in which it stays under 1 just above the plasmon, is looked for only where the plasmon lies under 5 eV.", "Between 0.5 and 5 eV, a small sphere of it in water absorbs with its most prominent peak at 3.25 eV, where its cross-section for each volume is 29 μm² per μm³ and ε is −0.57 + 9.0i for the polarisation that absorbs most. By 5 eV that cross-section has risen further, to 82. The sphere's plasmon needs ε₁ near −3.5 and a small ε₂.", "From 3.71 eV to 5.89 eV, ε₁ is negative for one polarisation and positive for another, and that is the widest of several such stretches. But to count as hyperbolic it has to be larger in size than ε₂ in both, and no such range is 0.05 eV wide. Within that stretch it comes nearest at 4.20 eV, where ε is −4.1 + 6.7i across c and 6.0 + 0.96i along c."]}, "run_times": {"this_property": ["r²SCAN single point with independent-particle optics (5 atoms, 512 k-points, 45 empty bands): 4.9 min on 4 vCPUs (AMD EPYC)."]}}